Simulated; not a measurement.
{"what": "the Zn 2p and O 1s XPS lines at a defect", "defect": "a vacancy of O", "place": "2.2 Å into the amorphous InGaZn₄O₇ from interface 1, amorphous InGaZn₄O₇ under amorphous Al₂O₃", "stack": "amorphous Al₂O₃ on amorphous InGaZn₄O₇", "series": ["XPS lines: the O vacancy in a stack of amorphous Al₂O₃ on amorphous InGaZn₄O₇, by its depth at interface 1, amorphous InGaZn₄O₇ under amorphous Al₂O₃"], "model": "The clean cell has 273 atoms and is 11.0 × 11.0 Å in the plane. It repeats 14 Å of amorphous InGaZn₄O₇ and 11 Å of amorphous Al₂O₃, with no vacuum. The periodic stack has 14 Å of amorphous InGaZn₄O₇ and 11 Å of amorphous Al₂O₃, with two abrupt interfaces and no hydrogen. Both glasses were melted and quenched together, with walls to keep their cations from mixing, on the learned potential NEP89, and then annealed on the learned potential PET-MAD, while a restraint kept the layers from polarising along the normal. This one was chosen from 10 that r²SCAN relaxed, by their energies, gaps, built-in fields and odd coordinations. r²SCAN aged it by keeping whichever of 490 local disturbances lowered it, and relaxed its atoms and its period at a fixed area. The disorder of so small a cell leaves a built-in field of about 0.6 V/nm in the amorphous Al₂O₃, in r²SCAN. It is one model of many possible local structures.", "method": "XPS binding energies by ΔSCF in VASP 6.6.1, with plane waves to 420 eV and PAW potentials, in the screened hybrid HSE06, the meta-GGA r²SCAN and the GGA PBEsol, each self-consistent. A binding energy is the total energy with one core electron taken from one atom, less the ground state's, with the atoms held. The valence electrons relax about the hole. The hole is spherical and has no spin, and the other core electrons are frozen, so there are no multiplets, spin–orbit splittings, satellites or widths. The structures were relaxed beforehand in our DFT code's HSE06. The runs have the one k-point (¼, ¼, ¼). The electron leaves the cell, and the hole's periodic images are removed by this study's own solution of Komsa and Pasquarello's model, with the layers' calculated optical permittivities. That leaves a lone hole at its nearest interface, with the thick layer on each side going on for ever, and with any layer of under 8.5 Å between them as it is. No layer has free carriers. The defect has the lowest form that a search found near its site, from starts that were built by rule or proposed by learned potentials. It's named as it was built, and its bonds show what it became. Only a few of the added and near atoms have a hole. Most near ones were picked for a bond to an added atom or for the largest change of their potential in our DFT code, so they aren't typical. Each charge has the spin that a search for lower electronic states found in our DFT code, and keeps it with the hole. Of the charges that stayed at the defect, those given are up to three that HSE06 has lowest as the Fermi level crosses the upper half of the gap of amorphous InGaZn₄O₇, with the one at its top, and the neutral one of a bare O vacancy. None under −4 was tried, and those over +4 only for some impurities and added protons. The defect's own images are removed by that model too, with static permittivities, and its cell is lined up with the clean stack at the far atoms. The PAW files are Al_GW, Ga_d, In_d, O and Zn. VASP's warning from BRMIX comes once, as a charged cell's run starts from neutral atoms' densities, and is harmless there. Where mixing didn't settle, a run went on by direct minimisation, and any error from FEXCP is that first try's.", "known_errors": "Against measurements, this study's HSE06 values (r²SCAN's at metals) were off on average by 0.32 eV (28.4%) in 55 shifts of atoms at interfaces or defects (with the right sign in 50 of the 51 of 0.3 eV or more), 0.33 eV (12.1%) in 16 shifts between layers (with the right sign in 16 of the 16 of 0.3 eV or more) and 0.42 eV (42% of a typical shift of 1 eV) in 38 lines counted from another element's or from a metal's Fermi level. Our marks are 25% with nine right signs in ten for each of the first two groups, and 0.5 eV for the third. By those, the first misses. Without GeO₂'s values, whose miss led us to change Ge's PAW file, the first group was 0.29 eV (26.6%) off, and the first misses. 49 more measured values have no calculated one. A measured peak's assignment to a bonding is itself often inferred, and some were measured on another shell, as Ga's and Ge's 3d. Of the shifts in the first two groups, O's 12 were 0.50 eV (32.1%) off. As a test of the frozen core, HSE06's shifts between gas molecules were set against all-electron ΔSCF in PySCF: Zn 2p was, on average over 2 shifts, 0.07 eV (5%) too small; O 1s was, on average over 15 shifts, 0.02 eV (1%) off. In r²SCAN, a cell of twice the area moved six shifts in three clean stacks by up to 0.04 eV (4% of a shift of 1 eV), and a 4 × 4 mesh of k-points by up to 0.01. A shift between two layers includes this model's interface dipole. Its error can only be judged from the band offsets, which have the functional's own error too. Over this study's defects the size checks average 0.02, 0.03 and 0.07 eV at charges 0, ±1 and ±2 (about 9, 3 and 6% of the initial-state changes), though far-reaching forms have none. At ±3 and ±4, where few have one, the correction for the defect's images averages 0.4 eV (25%). No higher charge has one, so those are the least sure. ", "conventions": "A shift is positive where the binding energy is higher, and counts from a layer's mean line in the clean stack: Zn 2p and O 1s from that of the amorphous InGaZn₄O₇ and O 1s from that of the amorphous Al₂O₃. A mean line is that of the layer's regular inner atoms, with their mean initial state and the mean screening of up to three of them. A shift's initial-state part is that of the core's Kohn–Sham level in the ground state, and its final-state part is the rest, which comes from how the hole is screened. Where both layers have an element, each atom's shift counts from the layer in which it lies. No shift between the two layers is given, since this model's interface dipole is probably far from a real stack's. Each binding energy is calculated as a difference from the same line in a gas, and put on an absolute scale by the measured Zn 2p₃/₂ at 1029.1 eV in Zn (as given in J. Chem. Phys., 68, 696, 1978) and O 1s at 539.9 eV in H₂O (as given in Huang, J. Chem. Theory Comput., 20, 7990, 2024). A shift uses no measured value. The valence edge of amorphous InGaZn₄O₇ is its bulk's, at the layer's middle in the clean stack, in each functional's own bands, and a crystal's includes spin–orbit coupling. Its distance from this cell's last filled level is our DFT code's, with r²SCAN's for PBEsol. A measurement from the Fermi level is higher by that level's height over the edge. An IAO charge is an atom's charge in our DFT code's intrinsic atomic orbitals, in HSE06, without the hole. Atoms keep their numbers in the clean stack. A depth counts from the plane that divides two layers, which an interface's own atoms can lie on either side of. Interface 1 is amorphous InGaZn₄O₇ under amorphous Al₂O₃. Interface 2 is amorphous InGaZn₄O₇ over amorphous Al₂O₃. Added atoms follow the last. A change is an atom's binding energy with the defect, less its own in the clean stack. Places in Å count from the defect's centre, with z across the layers. A size check is what a cell of twice the area, relaxed again, would add to a line's initial-state part, going by the potential at that atom in our DFT code's HSE06. The values don't include it.", "mean_lines_of_the_clean_stack": [{"line": "Zn 2p", "layer": "amorphous InGaZn₄O₇", "inner_atoms": 23, "of_which_a_hole_counts_in_the_mean": 3, "shift_eV": "the zero", "Zn 2p₃/₂ binding energy from the valence edge of amorphous InGaZn₄O₇, eV": {"HSE06": 1019.21, "r²SCAN": 1019.88, "PBEsol": 1019.96}, "standard_deviation_of_their_initial_state_shifts_in_PBEsol_eV": 0.23, "slope_of_the_layer's_initial_state_shifts_along_z_in_PBEsol_eV_per_nm": -0.35, "part of the line that is screening by the other layers, in the continuum model, eV": 0.03}, {"line": "O 1s", "layer": "amorphous InGaZn₄O₇", "inner_atoms": 42, "of_which_a_hole_counts_in_the_mean": 3, "shift_eV": "the zero", "O 1s binding energy from the valence edge of amorphous InGaZn₄O₇, eV": {"HSE06": 527.95, "r²SCAN": 528.76, "PBEsol": 529.07}, "standard_deviation_of_their_initial_state_shifts_in_PBEsol_eV": 0.35, "slope_of_the_layer's_initial_state_shifts_along_z_in_PBEsol_eV_per_nm": -0.35, "part of the line that is screening by the other layers, in the continuum model, eV": 0.03}, {"line": "O 1s", "layer": "amorphous Al₂O₃", "inner_atoms": 34, "of_which_a_hole_counts_in_the_mean": 3, "shift_eV": "the zero", "standard_deviation_of_their_initial_state_shifts_in_PBEsol_eV": 0.35, "slope_of_the_layer's_initial_state_shifts_along_z_in_PBEsol_eV_per_nm": 0.39, "part of the line that is screening by the other layers, in the continuum model, eV": -0.05}], "the_same_atoms_in_the_clean_stack": [{"atom": "Zn53", "place": "2.9 Å into the amorphous InGaZn₄O₇ from interface 1", "bonds_angstrom": {"O123": 1.94, "O143": 1.955, "O78": 2.055, "O119": 2.151}, "iao_charge": 1.5, "Zn 2p shift, eV": {"HSE06": 0.42, "r²SCAN": 0.4, "PBEsol": 0.39}, "parts_of_PBEsol's_shift_eV": {"initial_state": 0.24, "final_state": 0.15}}, {"atom": "O116", "place": "0.2 Å into the amorphous Al₂O₃ from interface 1", "bonds_angstrom": {"Al185": 1.803, "Al180": 1.825, "Al163": 1.839}, "bond_angles_degrees": [114, 115, 128], "iao_charge": -0.91, "O 1s shift, eV": {"HSE06": 1.08, "r²SCAN": 1.04, "PBEsol": 0.99}, "parts_of_PBEsol's_shift_eV": {"initial_state": 1.08, "final_state": -0.09}}, {"atom": "Zn52", "place": "1.3 Å into the amorphous InGaZn₄O₇ from interface 1", "bonds_angstrom": {"O123": 1.932, "O118": 1.979, "O259": 2.004, "O215": 2.008}, "iao_charge": 1.5, "Zn 2p shift, eV": {"HSE06": 0.24, "r²SCAN": 0.25, "PBEsol": 0.28}, "parts_of_PBEsol's_shift_eV": {"initial_state": 0.17, "final_state": 0.11}}, {"atom": "O122", "place": "2.9 Å into the amorphous InGaZn₄O₇ from interface 1", "bonds_angstrom": {"Zn28": 1.937, "Zn61": 2.002, "Zn23": 2.039, "In22": 2.135}, "iao_charge": -1.24, "O 1s shift, eV": {"HSE06": -0.48, "r²SCAN": -0.42, "PBEsol": -0.35}, "parts_of_PBEsol's_shift_eV": {"initial_state": -0.49, "final_state": 0.14}}], "with_the_defect": [{"charge": "+2", "net_spin_moment_mu_B": 0, "Fermi levels at which our DFT code's HSE06 has it lowest of the charges that stayed at the defect, in eV over the valence edge of amorphous InGaZn₄O₇ where that layer comes nearest, in a gap of 2.47 eV": [0.0, 1.92], "place": "2.2 Å into the amorphous InGaZn₄O₇ from interface 1", "new_bonds_angstrom": {"Zn61–O116": 2.23}, "atoms_with_a_hole": [{"atom": "Zn53", "which": "2.5 Å from the defect's centre", "place": "3.1 Å into the amorphous InGaZn₄O₇ from interface 1", "bonds_angstrom": {"O143": 1.885, "O78": 1.934, "O119": 1.959}, "bond_angles_degrees": [111, 118, 120], "iao_charge": 1.49, "Zn 2p shift, eV": {"HSE06": 1.89, "r²SCAN": 1.75, "PBEsol": 1.6}, "parts_of_PBEsol's_shift_eV": {"initial_state": 1.67, "final_state": -0.07}, "change_eV": {"HSE06": 1.48, "r²SCAN": 1.36, "PBEsol": 1.21}, "parts_of_PBEsol's_change_eV": {"initial_state": 1.44, "final_state": -0.23}, "size_check_eV": 0.05}, {"atom": "O116", "which": "4.6 Å from the defect's centre", "place": "0.2 Å into the amorphous Al₂O₃ from interface 1", "bonds_angstrom": {"Al185": 1.821, "Al180": 1.857, "Al163": 1.876, "Zn61": 2.226}, "iao_charge": -0.94, "O 1s shift, eV": {"HSE06": 1.89, "r²SCAN": 1.82, "PBEsol": 1.72}, "parts_of_PBEsol's_shift_eV": {"initial_state": 1.93, "final_state": -0.21}, "change_eV": {"HSE06": 0.81, "r²SCAN": 0.78, "PBEsol": 0.72}, "parts_of_PBEsol's_change_eV": {"initial_state": 0.85, "final_state": -0.13}, "size_check_eV": -0.03}, {"atom": "Zn52", "which": "2.6 Å from the defect's centre", "place": "1.1 Å into the amorphous InGaZn₄O₇ from interface 1", "bonds_angstrom": {"O118": 1.864, "O215": 1.897, "O259": 1.928}, "bond_angles_degrees": [105, 112, 142], "iao_charge": 1.5, "Zn 2p shift, eV": {"HSE06": 1.63, "r²SCAN": 1.56, "PBEsol": 1.47}, "parts_of_PBEsol's_shift_eV": {"initial_state": 1.51, "final_state": -0.04}, "change_eV": {"HSE06": 1.4, "r²SCAN": 1.31, "PBEsol": 1.19}, "parts_of_PBEsol's_change_eV": {"initial_state": 1.34, "final_state": -0.15}, "size_check_eV": -0.02}, {"atom": "O122", "which": "2.6 Å from the defect's centre", "place": "2.8 Å into the amorphous InGaZn₄O₇ from interface 1", "bonds_angstrom": {"Zn28": 1.84, "Zn61": 1.891, "In22": 2.201, "Zn23": 2.284}, "iao_charge": -1.22, "O 1s shift, eV": {"HSE06": 0.69, "r²SCAN": 0.68, "PBEsol": 0.65}, "parts_of_PBEsol's_shift_eV": {"initial_state": 0.56, "final_state": 0.09}, "change_eV": {"HSE06": 1.17, "r²SCAN": 1.09, "PBEsol": 1.0}, "parts_of_PBEsol's_change_eV": {"initial_state": 1.04, "final_state": -0.04}, "size_check_eV": 0.03}], "near_atoms_angstrom": {"Zn61": [-0.16, 2.04, 1.17], "Zn28": [0.65, 1.41, -1.8], "Zn53": [-1.91, -1.24, -0.97], "Zn52": [2.03, -1.16, 1.09], "O122": [-0.25, 2.53, -0.65], "O259": [1.58, -2.11, -0.53], "O245": [-1.85, 1.39, 1.93], "O219": [2.53, 0.99, -1.54], "O143": [-1.29, -2.94, -0.45], "O78": [-3.3, -0.41, 0.08], "O239": [1.49, 2.29, 2.19], "O215": [1.26, -2.17, 2.49], "O103": [0.6, 0.57, -3.47], "O91": [-2.56, 1.48, -2.04], "Al146": [-2.88, -0.06, 2.16], "O118": [3.15, 0.18, 1.74], "O255": [-2.2, -1.71, 2.29], "O116": [-0.68, 3.84, 2.38]}, "PBEsol's initial-state changes of the near atoms' lines, with no hole, eV": {"Zn61 2p": 1.24, "Zn28 2p": 1.35, "Zn53 2p": 1.44, "Zn52 2p": 1.34, "O122 1s": 1.04, "O259 1s": 0.98, "O245 1s": 0.78, "O219 1s": 0.44, "O143 1s": 0.64, "O78 1s": 0.61, "O239 1s": 0.68, "O215 1s": 0.48, "O103 1s": 0.59, "O91 1s": 0.5, "Al146 2p": 0.52, "O118 1s": 0.71, "O255 1s": 0.38}}, {"charge": "0", "net_spin_moment_mu_B": 0, "Fermi levels at which our DFT code's HSE06 has it lowest of the charges that stayed at the defect, in eV over the valence edge of amorphous InGaZn₄O₇ where that layer comes nearest, in a gap of 2.47 eV": [1.93, 2.47], "place": "2.2 Å into the amorphous InGaZn₄O₇ from interface 1", "new_bonds_angstrom": {"Zn52–Zn61": 2.78}, "atoms_with_a_hole": [{"atom": "Zn53", "which": "1.8 Å from the defect's centre", "place": "2.9 Å into the amorphous InGaZn₄O₇ from interface 1", "bonds_angstrom": {"O143": 1.972, "O78": 2.077, "O119": 2.161, "Zn28": 2.811}, "iao_charge": 1.19, "Zn 2p shift, eV": {"HSE06": 0.56, "r²SCAN": 0.54, "PBEsol": 0.53}, "parts_of_PBEsol's_shift_eV": {"initial_state": 0.92, "final_state": -0.39}, "change_eV": {"HSE06": 0.14, "r²SCAN": 0.14, "PBEsol": 0.14}, "parts_of_PBEsol's_change_eV": {"initial_state": 0.68, "final_state": -0.54}, "size_check_eV": -0.02}, {"atom": "O116", "which": "4.6 Å from the defect's centre", "place": "0.2 Å into the amorphous Al₂O₃ from interface 1", "bonds_angstrom": {"Al185": 1.8, "Al180": 1.821, "Al163": 1.833}, "bond_angles_degrees": [113, 114, 129], "iao_charge": -0.91, "O 1s shift, eV": {"HSE06": 1.05, "r²SCAN": 1.01, "PBEsol": 0.97}, "parts_of_PBEsol's_shift_eV": {"initial_state": 1.03, "final_state": -0.06}, "change_eV": {"HSE06": -0.03, "r²SCAN": -0.03, "PBEsol": -0.03}, "parts_of_PBEsol's_change_eV": {"initial_state": -0.04, "final_state": 0.01}, "size_check_eV": 0.0}, {"atom": "Zn52", "which": "1.7 Å from the defect's centre", "place": "1.4 Å into the amorphous InGaZn₄O₇ from interface 1", "bonds_angstrom": {"O259": 2.003, "O118": 2.053, "O215": 2.054, "Zn61": 2.777}, "iao_charge": 1.12, "Zn 2p shift, eV": {"HSE06": 0.41, "r²SCAN": 0.42, "PBEsol": 0.44}, "parts_of_PBEsol's_shift_eV": {"initial_state": 0.93, "final_state": -0.49}, "change_eV": {"HSE06": 0.17, "r²SCAN": 0.17, "PBEsol": 0.16}, "parts_of_PBEsol's_change_eV": {"initial_state": 0.76, "final_state": -0.6}, "size_check_eV": -0.01}, {"atom": "O122", "which": "2.7 Å from the defect's centre", "place": "2.8 Å into the amorphous InGaZn₄O₇ from interface 1", "bonds_angstrom": {"Zn28": 1.955, "Zn61": 1.992, "Zn23": 2.071, "In22": 2.151}, "iao_charge": -1.27, "O 1s shift, eV": {"HSE06": -0.54, "r²SCAN": -0.47, "PBEsol": -0.39}, "parts_of_PBEsol's_shift_eV": {"initial_state": -0.34, "final_state": -0.05}, "change_eV": {"HSE06": -0.07, "r²SCAN": -0.06, "PBEsol": -0.04}, "parts_of_PBEsol's_change_eV": {"initial_state": 0.15, "final_state": -0.19}, "size_check_eV": -0.01}], "near_atoms_angstrom": {"Zn52": [1.35, -0.74, 0.76], "Zn28": [0.56, 0.95, -1.41], "Zn53": [-1.37, -0.97, -0.71], "Zn61": [-0.16, 1.58, 1.03], "O122": [-0.2, 2.6, -0.69], "O259": [1.65, -2.2, -0.57], "O245": [-1.9, 1.37, 1.92], "O219": [2.57, 0.93, -1.49], "O143": [-1.22, -2.91, -0.42], "O78": [-3.19, -0.36, 0.09], "O215": [1.21, -2.03, 2.35], "O239": [1.38, 2.18, 2.16], "O118": [3.02, 0.08, 1.64], "O103": [0.62, 0.6, -3.33], "O119": [-1.83, -1.01, -2.82], "Al146": [-2.94, -0.07, 2.08], "Zn34": [-0.65, -2.87, 2.1], "O116": [-0.72, 3.85, 2.39]}, "PBEsol's initial-state changes of the near atoms' lines, with no hole, eV": {"Zn52 2p": 0.76, "Zn28 2p": 0.83, "Zn53 2p": 0.68, "Zn61 2p": 0.84, "O122 1s": 0.15, "O259 1s": 0.13, "O245 1s": 0.21, "O219 1s": 0.06, "O143 1s": 0.1, "O78 1s": 0.07, "O215 1s": 0.02, "O239 1s": 0.07, "O118 1s": -0.02, "O103 1s": -0.01, "O119 1s": 0.01, "Al146 2p": 0.03, "Zn34 2p": -0.02}}], "agreement_of_the_functionals_on_the_changes": {"margin": 0.1, "all methods": {"on_each_atom's_sign": {"agree": 6, "disagree": 0, "too_close_to_tell": 2}, "on_each_pair's_order": {"agree": 25, "disagree": 0, "too_close_to_tell": 3}}, "r²SCAN against HSE06": {"on_each_atom's_sign": {"agree": 6, "disagree": 0, "too_close_to_tell": 2}, "on_each_pair's_order": {"agree": 25, "disagree": 0, "too_close_to_tell": 3}, "mean_difference": -0.0387, "mean_absolute_difference_as_percent_of_the_mean_size": 6.3, "mean_absolute_difference_in_changes_between_atoms_as_percent_of_their_mean_size": 7.5}, "PBEsol against HSE06": {"on_each_atom's_sign": {"agree": 6, "disagree": 0, "too_close_to_tell": 2}, "on_each_pair's_order": {"agree": 25, "disagree": 0, "too_close_to_tell": 3}, "mean_difference": -0.09, "mean_absolute_difference_as_percent_of_the_mean_size": 14.8, "mean_absolute_difference_in_changes_between_atoms_as_percent_of_their_mean_size": 17.2}}, "median minutes for one hole on 32 CPUs, with each functional starting from the last one's orbitals": {"PBEsol": 8.0, "r²SCAN": 6.7, "HSE06": 61.2}, "run_times": ["single points of the ground state in VASP, in PBEsol, then r²SCAN, then HSE06, 3 runs (272 to 273 atoms): 4,246 to 6,536 s each on 32 vCPUs (AMD EPYC, Intel Xeon).", "single points with a core hole in VASP, in PBEsol, then r²SCAN, then HSE06, 21 runs (272 to 273 atoms): 2,796 to 10,407 s each on 32 vCPUs (AMD EPYC, Intel Xeon)."]}